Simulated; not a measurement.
{"formula": "TaAs", "space_group": "I4_1md", "property": "optical response and colour of a metal", "method": {"name": "r²SCAN", "program": "our DFT code", "known_error": "In our tests on 21 metals, its reflectance near 633 nm missed the measured one by 4 percentage points in the median, but by 19 to 28 in copper, TiN and AuAl₂, and in an earlier test by 38 in VN."}, "notes": ["The spectrum is that of independent particles, without local fields or spin–orbit coupling. The free electrons' damping isn't calculated, but taken as 0.1 eV. The transitions between bands are smeared by 0.1 eV, and their lifetimes, which would smooth peaks and dips, are left out.", "A reflectance is a flat surface's at normal incidence, and the colour is that of its mirror reflection in daylight. They and ε are means over polarisations. The film is free-standing and has that mean ε, and the sunlight is AM1.5G. The sphere is far smaller than the wavelength, and a value for a range is a mean over photon energy."], "caution": "Some of these results are doubtful; see the notes after them.", "structure": {"cell": {"a": 3.442, "c": 11.713}, "sites": [["Ta", "4a", 0, 0, 0], ["As", "4a", 0, 0, 0.4174]], "relaxed_in": "r²SCAN", "starting_structure": "a calculated one from the Materials Project"}, "values": {"unscreened_plasma_energy_of_free_electrons_eV": null, "polarisation_of_plasmon_and_onset": "none, as they are those of the mean ε", "lowest_plasmon_eV": null, "interband_onset_eV": null, "reflectance_percent": {"450 nm": 45, "550 nm": 47, "633 nm": 48, "650 nm": 48}, "permittivity_at_633_nm": {"ε1": 11, "ε2": 19}, "interband_ε2": {"0.5 eV": 37, "0.75 eV": 26, "1 eV": 29, "1.25 eV": 25, "1.5 eV": 19, "2 eV": 19, "3 eV": 15, "5 eV": 14}, "colour_CIELAB": {"L*": 74, "a*": 0, "b*": 2, "C*": 2}, "sunlight_absorbed_by_an_opaque_piece_percent": 51, "daylight_through_a_10_nm_film_percent": 24, "width_of_hyperbolic_range_eV": 0.0, "absorption_of_a_small_sphere_in_water_um2_per_um3": {"400 to 700 nm": 10, "700 to 1350 nm": 4.1}, "mean_interband_ε2_from_800_to_2500_nm": 27}, "ground_state": {"method": "r²SCAN", "program": "our DFT code", "energy_above_hull_meV_per_atom": 0, "magnetic_order": "none"}, "notes_on_the_results": {"notes": ["In this method it is a semimetal, whose few free carriers depend on how the Fermi level is smeared. Their plasma energy comes out about 1.2 eV (1.4 across c and 0.8 along c), which is too rough to count as a value, and the plasmon gets none either.", "The mean ε₂ of the transitions between bands is already over 1 at 0.3 eV, the lowest energy that is looked at, so no onset is given.", "At 633 nm, depending on the polarisation, it reflects 47% across c and 49% along c, a contrast of 2 points.", "The absorption of a small sphere of it in water has no strong, clear peak between 0.5 and 5 eV, but rises to 34 μm² per μm³ by 5 eV. The sphere's plasmon needs ε₁ near −3.5 and a small ε₂.", "From 4.58 eV to 4.65 eV, ε₁ is negative for one polarisation and positive for another. But to count as hyperbolic it has to be larger in size than ε₂ in both, and no such range is 0.05 eV wide. Within that stretch it comes nearest at 4.60 eV, where ε is 5.5 + 13i across c and −0.28 + 16i along c.", "The remaining notes are on the crystal's structure and ground state.", "Only estimates put some other structures of this formula higher, so one may still be lower. They rest partly on a stored DFT result in VASP's r²SCAN, shifted by a fit to the scale of our DFT code's r²SCAN, and partly on a structure that a learned potential relaxed, and DFT didn't.", "The ground state's bands, in r²SCAN, touch or overlap only slightly, and that functional can close a real gap."]}, "run_times": {"this_property": ["Our DFT code, r²SCAN single point with independent-particle optics (4 atoms, 972 k-points, 32 empty bands): 18 min on 4 vCPUs (Intel Xeon)."]}}